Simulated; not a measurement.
{"material": "amorphous SiO₂/largely crystalline HfO₂ with an oxide layer of 75% Ca and 25% Zr", "family": "dipole layers between amorphous silica and largely crystalline hafnia", "design": {"dopant": "Ca", "codopant": "Zr", "share": 25}, "added_cations_1e14_per_cm2": {"Ca": 5.44, "Zr": 1.81}, "method": "Learned potentials made this structure. NEP89 quenched the two films, and PET-MAD relaxed them, and then, with every mass set to 25 u, melted the middle of the stack at 5000 K, held it at 3200 K for 4.5 ps, cooled it to 1400 K in 9 ps and then to 100 K, and relaxed it. r²SCAN at 500 eV (PAW, Γ point, dipole correction) then relaxed it for up to 12 steps, towards 0.12 eV/Å. Atoms tagged 0 stayed where the potentials put them, and those tagged 2 moved as one body. The undoped stacks' and crystalline oxides' values were calculated beforehand in the DFT code, with the same PAW files. A threshold shift is the vacuum step of a blank, which is the same stack with a layer of HfO₂, less this stack's.", "check_against_measurements": "This method missed its check: for six elements, differences between mean shifts were 0.32 V off, where 0.25 was allowed and predicting no change gives 0.44. That supports a large change's direction, and not its size. The other quantities are unchecked. No measured shift was compared for Ca. No measured shift was compared for Zr.", "limits": "There is no silicon channel, gate metal or fixed charge, and the layer was put at the interface by hand. The potentials have no explicit long-range electrostatics. PET-MAD's energies favour large dipoles more than r²SCAN's do, so it probably exaggerates differences between layers. The slab's free faces can set its gap. The melt's height is fixed by an assumed volume for each oxide, which the added thickness mostly repeats.", "note": "This is one small glass. Its step scatters from glass to glass by 0.6 to 1.2 V, depending on the layer, so only the mean of many is a prediction. A state's shares are as the DFT code divides it among the atoms, and another division would give other shares.", "zero_of_the_shifts": "The blank only adds HfO₂ to HfO₂, which should shift nothing, yet its vacuum step lies 0.26 ± 0.05 V from that of the stack with no layer, for an unknown cause. So the zero of these shifts is unsure by about that much, and those from the blank were mostly more negative than the measured ones.", "threshold_shift_of_all_cells_V": {"mean": -0.646, "standard_error": 0.07, "cells": 127, "mean_from_the_stack_with_no_layer": -0.382}, "r2SCAN": {"vacuum_step_hafnia_less_silica_eV": -0.508, "slab_gap_eV": 4.365, "highest_filled_state_shares": {"O": 0.94, "Si": 0.01, "Hf": 0.02, "Zr": 0.02, "Ca": 0.01}, "lowest_empty_state_shares": {"O": 0.45, "Si": 0.04, "Hf": 0.37, "Zr": 0.01, "Ca": 0.13}, "threshold_shift_V": -0.91, "largest_force_left_eV_per_angstrom": 0.083, "dopants": {"Ca": {"effective_coordination_number": 4.79, "oxygen_bond_angstrom": 2.33, "share_of_its_oxygens_on_Si": 0.39, "share_of_its_oxygens_on_Hf": 0.52}, "Zr": {"effective_coordination_number": 4.74, "oxygen_bond_angstrom": 2.066, "share_of_its_oxygens_on_Si": 0.18, "share_of_its_oxygens_on_Hf": 0.64}}, "Si_O_Si_bridges": 45, "oxygens_on_one_Si": 6, "O_O_bonds": 0}, "structure_from_the_learned_potentials": {"cell_angstrom": [10.5, 10.5, 29.0], "elements": "O O O O O O Si O O O O O Si Si O O Si O O Si O O Si Si O O O Si O Si Si O O O O O Si O O O Si O O Si Si Si O Si Si Si Si Si O O Si Si O O O O O Si O O Si O O O O O O O Hf O Hf Hf O Hf Hf Hf O Hf O O O O O O O Hf Hf O Hf Hf O O O O Hf O O O Hf O O O O Hf O O O O O Hf O O O Hf Hf Hf O Hf O O O Hf Hf O O O O O O O O O O Hf Hf O O O Hf O Zr O Ca Ca O Zr O Ca Ca O O O O O Ca O O Ca", "tags": "110111010000111101000011111101010110011010100010111110011111100110000001211121212222122121212111212211212112111221112111122221221122122221211122111111111111111111", "positions_angstrom": [[8.895, 3.454, 11.38], [2.947, 10.144, 13.407], [5.738, 10.232, 6.386], [4.386, 7.492, 12.982], [3.722, 3.174, 12.761], [4.784, 1.087, 10.666], [6.43, 6.566, 7.614], [2.89, 5.344, 13.582], [1.25, 0.537, 7.499], [0.655, 1.933, 5.378], [3.642, 8.702, 6.824], [6.142, 5.999, 9.136], [5.384, 3.186, 12.88], [5.053, 6.674, 10.079], [10.05, 1.34, 9.194], [5.798, 9.744, 12.511], [0.728, 7.141, 8.015], [2.296, 1.848, 9.521], [9.621, 7.134, 5.468], [8.644, 1.46, 8.353], [10.139, 5.967, 7.772], [3.02, 0.403, 5.706], [3.382, 6.297, 12.367], [10.035, 0.276, 13.101], [7.181, 7.651, 13.126], [7.33, 1.116, 11.288], [9.709, 7.11, 11.85], [2.305, 3.783, 13.362], [0.461, 9.756, 5.273], [5.794, 8.147, 12.392], [0.999, 1.764, 8.536], [4.365, 5.706, 11.187], [2.16, 6.698, 7.363], [0.744, 7.427, 9.619], [6.226, 3.444, 11.471], [4.944, 6.432, 6.9], [1.363, 0.512, 5.882], [7.723, 2.539, 9.214], [1.185, 8.661, 12.069], [7.773, 0.113, 8.127], [3.485, 0.726, 9.743], [8.379, 9.39, 5.956], [9.449, 4.186, 13.988], [7.14, 9.61, 7.014], [4.124, 10.233, 6.763], [3.674, 7.267, 7.535], [5.657, 1.582, 13.187], [10.28, 2.947, 6.363], [0.72, 7.384, 11.226], [8.858, 7.962, 12.998], [2.039, 10.03, 12.096], [7.56, 2.691, 10.826], [0.962, 3.54, 12.436], [0.056, 8.493, 7.42], [9.87, 8.713, 5.967], [5.855, 0.699, 11.824], [0.798, 0.584, 12.113], [1.956, 6.404, 11.597], [5.967, 3.977, 14.135], [1.917, 3.399, 14.874], [9.378, 1.769, 13.184], [9.252, 5.818, 6.416], [8.962, 2.128, 6.901], [5.876, 7.834, 10.833], [9.817, 3.297, 12.723], [9.746, 4.379, 5.772], [3.961, 7.389, 9.13], [6.796, 8.162, 7.677], [7.65, 5.815, 6.822], [4.055, 0.388, 8.257], [0.745, 3.134, 7.679], [2.8, 10.061, 10.646], [5.235, 6.696, 22.197], [0.009, 7.028, 17.978], [5.058, 0.616, 17.764], [8.782, 5.591, 18.358], [5.234, 2.812, 23.67], [6.989, 8.256, 19.644], [3.484, 4.108, 23.3], [1.743, 0.463, 18.348], [1.735, 2.813, 23.672], [6.986, 9.36, 23.298], [10.485, 0.33, 21.912], [6.984, 2.859, 21.716], [8.991, 9.565, 12.649], [5.237, 8.065, 23.668], [5.234, 0.005, 23.722], [6.944, 1.229, 18.348], [3.482, 2.858, 21.715], [1.738, 5.709, 18.524], [3.484, 9.359, 23.298], [5.456, 9.477, 19.181], [6.982, 4.109, 23.3], [10.482, 3.077, 19.58], [3.357, 9.75, 17.902], [8.788, 4.202, 19.826], [3.484, 0.331, 21.908], [8.802, 1.7, 20.025], [8.732, 6.695, 22.198], [10.488, 8.109, 21.711], [3.437, 1.847, 18.018], [7.122, 4.187, 18.033], [10.485, 9.356, 23.299], [1.727, 1.718, 20.027], [3.486, 5.581, 21.911], [9.312, 7.52, 14.473], [5.152, 1.738, 20.059], [1.734, 6.695, 22.196], [1.785, 9.453, 19.834], [10.495, 1.769, 17.984], [8.464, 5.486, 16.286], [8.735, 8.064, 23.669], [8.734, 0.006, 23.727], [6.972, 2.865, 19.616], [5.245, 4.228, 19.71], [3.481, 6.968, 18.183], [10.485, 2.856, 21.718], [8.796, 0.45, 18.09], [10.493, 8.363, 19.572], [3.513, 3.1, 19.617], [8.16, 9.754, 16.608], [5.236, 1.446, 22.197], [3.486, 8.108, 21.713], [1.734, 5.254, 23.723], [5.234, 5.255, 23.724], [5.175, 5.691, 18.298], [1.734, 1.445, 22.199], [8.736, 2.814, 23.672], [7.001, 6.947, 18.1], [5.539, 5.408, 16.354], [8.731, 5.254, 23.726], [6.983, 5.581, 21.91], [1.647, 6.956, 20.075], [6.988, 8.109, 21.712], [1.734, 8.063, 23.667], [6.987, 0.333, 21.91], [1.735, 0.004, 23.725], [3.586, 8.453, 19.517], [10.483, 4.109, 23.302], [3.362, 4.506, 17.961], [5.248, 7.023, 20.072], [8.79, 6.943, 20.03], [8.736, 1.446, 22.201], [10.482, 5.581, 21.912], [3.022, 9.695, 15.439], [0.098, 4.524, 17.932], [10.422, 5.657, 15.194], [0.154, 2.046, 15.616], [10.42, 10.49, 14.606], [7.146, 3.781, 15.965], [1.976, 8.122, 15.598], [7.121, 7.245, 15.82], [3.949, 3.637, 15.952], [5.07, 10.093, 15.987], [8.605, 9.465, 19.524], [1.861, 0.563, 16.261], [1.731, 4.252, 19.906], [0.083, 9.76, 18.052], [10.367, 8.842, 16.027], [5.655, 2.278, 16.369], [8.382, 2.235, 16.093], [6.967, 0.644, 15.15]]}, "structure_after_r2SCAN": {"cell_angstrom": [10.5, 10.5, 29.0], "elements": "O O O O O O Si O O O O O Si Si O O Si O O Si O O Si Si O O O Si O Si Si O O O O O Si O O O Si O O Si Si Si O Si Si Si Si Si O O Si Si O O O O O Si O O Si O O O O O O O Hf O Hf Hf O Hf Hf Hf O Hf O O O O O O O Hf Hf O Hf Hf O O O O Hf O O O Hf O O O O Hf O O O O O Hf O O O Hf Hf Hf O Hf O O O Hf Hf O O O O O O O O O O Hf Hf O O O Hf O Zr O Ca Ca O Zr O Ca Ca O O O O O Ca O O Ca", "tags": "110111010000111101000011111101010110011010100010111110011111100110000001211121212222122121212111212211212112111221112111122221221122122221211122111111111111111111", "positions_angstrom": [[8.956, 3.61, 11.194], [2.999, 10.32, 13.317], [5.738, 10.232, 6.386], [4.466, 7.632, 12.976], [3.762, 3.309, 12.5], [4.818, 1.2, 10.602], [6.43, 6.566, 7.614], [2.994, 5.406, 13.569], [1.25, 0.537, 7.499], [0.655, 1.933, 5.378], [3.642, 8.702, 6.824], [6.142, 5.999, 9.136], [5.406, 3.365, 12.714], [5.085, 6.732, 10.076], [10.049, 1.336, 9.191], [5.833, 9.892, 12.438], [0.728, 7.141, 8.015], [2.307, 1.879, 9.493], [9.621, 7.134, 5.468], [8.644, 1.46, 8.353], [10.139, 5.967, 7.772], [3.02, 0.403, 5.706], [3.46, 6.428, 12.4], [10.071, 0.475, 12.928], [7.251, 7.831, 13.036], [7.38, 1.258, 11.241], [9.744, 7.257, 11.79], [2.369, 3.871, 13.176], [0.461, 9.756, 5.273], [5.843, 8.297, 12.329], [0.999, 1.764, 8.536], [4.419, 5.805, 11.222], [2.16, 6.698, 7.363], [0.804, 7.44, 9.607], [6.289, 3.602, 11.333], [4.944, 6.432, 6.9], [1.363, 0.512, 5.882], [7.727, 2.587, 9.126], [1.184, 8.815, 12.035], [7.773, 0.113, 8.127], [3.513, 0.782, 9.723], [8.379, 9.39, 5.956], [9.561, 4.48, 13.739], [7.14, 9.61, 7.014], [4.124, 10.233, 6.763], [3.674, 7.267, 7.535], [5.697, 1.777, 13.088], [10.28, 2.947, 6.363], [0.773, 7.505, 11.215], [8.918, 8.176, 12.897], [2.072, 10.159, 12.035], [7.609, 2.82, 10.728], [1.041, 3.715, 12.218], [0.056, 8.493, 7.42], [9.87, 8.713, 5.967], [5.896, 0.848, 11.761], [0.856, 0.736, 11.949], [2.025, 6.574, 11.663], [5.918, 4.207, 13.965], [2.009, 3.389, 14.655], [9.478, 1.996, 13.027], [9.252, 5.818, 6.416], [8.962, 2.128, 6.901], [5.891, 7.94, 10.774], [9.9, 3.516, 12.532], [9.746, 4.379, 5.772], [3.961, 7.389, 9.13], [6.796, 8.162, 7.677], [7.65, 5.815, 6.822], [4.055, 0.388, 8.257], [0.745, 3.134, 7.679], [2.863, 10.095, 10.603], [5.334, 6.989, 22.005], [0.083, 7.302, 17.784], [5.152, 0.924, 17.616], [8.871, 5.872, 18.165], [5.333, 3.105, 23.478], [7.085, 8.535, 19.464], [3.583, 4.401, 23.108], [1.84, 0.723, 18.187], [1.834, 3.106, 23.481], [7.085, 9.652, 23.106], [10.584, 0.622, 21.72], [7.083, 3.151, 21.524], [9.019, 9.764, 12.477], [5.336, 8.357, 23.476], [5.333, 0.297, 23.53], [7.063, 1.524, 18.151], [3.581, 3.15, 21.523], [1.837, 5.991, 18.323], [3.584, 9.652, 23.106], [5.563, 9.766, 19.023], [7.081, 4.401, 23.108], [10.582, 3.362, 19.38], [3.471, 10.027, 17.74], [8.887, 4.483, 19.621], [3.584, 0.623, 21.716], [8.901, 1.99, 19.847], [8.831, 6.987, 22.006], [10.587, 8.402, 21.52], [3.491, 2.12, 17.826], [7.186, 4.489, 17.855], [10.584, 9.649, 23.107], [1.816, 2.012, 19.843], [3.585, 5.874, 21.719], [9.377, 7.797, 14.383], [5.239, 2.015, 19.836], [1.833, 6.987, 22.004], [1.896, 9.733, 19.666], [10.573, 2.028, 17.8], [8.525, 5.749, 16.099], [8.834, 8.356, 23.477], [8.833, 0.298, 23.535], [7.063, 3.154, 19.42], [5.331, 4.51, 19.53], [3.588, 7.253, 18.009], [10.584, 3.149, 21.526], [8.903, 0.692, 18.002], [10.596, 8.62, 19.404], [3.597, 3.386, 19.419], [8.268, 10.038, 16.491], [5.335, 1.738, 22.006], [3.585, 8.4, 21.521], [1.833, 5.547, 23.531], [5.333, 5.547, 23.533], [5.28, 5.968, 18.113], [1.833, 1.737, 22.008], [8.835, 3.107, 23.481], [7.105, 7.234, 17.911], [5.619, 5.732, 16.157], [8.83, 5.547, 23.534], [7.082, 5.873, 21.718], [1.742, 7.238, 19.873], [7.087, 8.402, 21.52], [1.833, 8.356, 23.475], [7.086, 0.625, 21.718], [1.834, 0.297, 23.534], [3.696, 8.728, 19.341], [10.582, 4.401, 23.11], [3.465, 4.791, 17.766], [5.358, 7.301, 19.88], [8.884, 7.216, 19.838], [8.835, 1.739, 22.009], [10.581, 5.874, 21.72], [3.146, 9.875, 15.35], [0.195, 4.798, 17.726], [10.473, 5.893, 15.059], [0.211, 2.202, 15.436], [10.444, 10.672, 14.424], [7.174, 4.08, 15.778], [2.1, 8.289, 15.44], [7.21, 7.554, 15.653], [4.001, 3.946, 15.733], [5.199, 10.343, 15.864], [8.705, 9.741, 19.418], [1.876, 0.682, 16.104], [1.824, 4.548, 19.706], [0.173, 10.017, 17.923], [10.509, 9.089, 15.907], [5.708, 2.576, 16.239], [8.433, 2.584, 15.794], [7.071, 0.92, 15.047]]}, "run_times": ["melt and quench of 2 cells with the learned potential PET-MAD, 64 runs (162 atoms): 1,955 to 5,903 s each on 4 vCPUs (AMD EPYC, Intel Xeon).", "r²SCAN relaxation, 127 runs (162 atoms): 81 to 926 s each on 16 vCPUs (AMD EPYC, Intel Xeon).", "HSE06 single point, 4 runs (162 atoms): 489 to 983 s each on 16 vCPUs (AMD EPYC, Intel Xeon)."]}